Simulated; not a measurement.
{"material": "CoAl on Si(111)", "family": "metallic compounds on silicon and germanium", "design": {"semiconductor": "Si", "face": "(111)", "contact": "CoAl"}, "name": "CoAl on Si(111)", "semiconductor": "Si", "semiconductor_face": "(111)", "contact": "CoAl", "contact_structure": "CsCl type", "contact_space_group": "Pm-3m", "spin": "none, so any magnetic order is left out", "terminating_element": null, "segregated_element": null, "method": "Periodic cells of alternating semiconductor and contact, each with two interfaces and its own orientation of the contact, which takes the strain. The learned potential PET-MAD chose each cell's endings and arrangement. Our DFT code then relaxed all but the semiconductor's middle in r²SCAN (PAW, 480 eV). A barrier joins r²SCAN's Fermi level to the bulk's HSE06 band edges through the electrostatic potential in that middle, with spin–orbit coupling in the valence edge. It and the interface energy are means of the cell's two interfaces. The interface energy is against the bulk semiconductor and the strained contact, whose strain energy is the learned potential's, at the chemical potentials given, which are in the middle of any range that is left free, and against the pure element for any added atoms. That with no reservoir has each cell at the potentials that favour it least, of those that the two crystals allow. A relaxation has settled once its forces are under 0.12 eV/Å and the next step promises under 0.03 eV, or once they are under 0.35 eV/Å and two steps have gained under 0.03 eV.", "check_against_measurements": {"summary": "This method failed its comparison with measurements on such contacts. Against published barriers of 12 compound contacts on Si and Ge, half of them sputtered nitrides and most with one reading, it was 0.30 eV off (root mean square). The difference between two contacts was 0.36 eV off, which is worse than the 0.26 eV of predicting none, and had the right sign in only 7 of 18 pairs that differ by 0.2 eV or more. Three of the nitrides, including the worst miss, had an amorphous layer at the interface, which the calculation lacks, but it fails without them too. SiGe and interface energies are unchecked. So these values are this method's, and aren't known to be a real contact's.", "properties": {}}, "notes": ["every interface is clean and at 0 K; the search lets the outer 3 to 4 Å of each crystal mix, which for a reactive metal can take up most or all of the contact, as that may be only 11 Å thick", "the search is short and can miss the lowest arrangement, and the barriers have no image lowering or band bending", "the k-mesh is shifted to leave out the zone's centre, so states at a band's very edge aren't sampled; a negative barrier means that the Fermi level lies in the band, and its size is rough", "VASP supplied the band edges' small steps from the k-mesh to the true extrema, and the spin–orbit shift"], "caution": "Some of these results are doubtful; see the notes after them.", "electron_barrier_eV": 0.4, "hole_barrier_eV": 0.71, "hse06_band_gap_eV": 1.12, "interface_energy_J_per_m2": 0.8, "interface_energy_with_no_reservoir_J_per_m2": 1.38, "values_are": "means over the cells", "cells_without_a_result": 0, "barrier_standard_error_eV": 0.14, "barrier_standard_error_is": "from these cells' scatter", "chemical_potentials_against_the_elements_eV": {"Si": 0.0, "Co": -0.54, "Al": -0.54}, "cells": [{"contact_face": "(100)", "contact_strains_percent": [0.1, -3.7], "area_angstrom2": 76.9, "formula": "Al40Co52Si92", "electron_barrier_eV": 0.65, "hole_barrier_eV": 0.47, "interface_energy_J_per_m2": 0.86, "depth_of_the_deepest_atom_whose_bonding_differs_from_the_bulks_angstrom": 6.3, "k_mesh": [4, 4, 1], "largest_force_eV_per_angstrom": 0.111, "relaxation_settled": true, "thickest_mixed_layer_angstrom": 1.2, "contact_atoms": 92, "contact_atoms_over_3.6_angstrom_from_the_semiconductors": 50, "structure_from_the_learned_potential": {"lattice_angstrom": [[-7.693, 0.0, 0.0], [1.923, -9.993, 0.0], [-0.005, 0.093, 35.839]], "species": ["Co", "Co", "Co", "Co", "Co", "Co", "Co", "Co", "Co", "Co", "Al", "Al", "Al", "Al", "Al", "Al", "Al", "Al", "Al", "Al", "Co", "Co", "Co", "Co", "Co", "Co", "Co", "Co", "Co", "Co", "Si", "Si", "Si", "Si", "Si", "Si", "Si", "Si", "Si", "Si", "Co", "Si", "Si", "Si", "Si", "Si", "Si", "Si", "Si", "Si", "Si", "Si", "Si", "Si", "Si", "Si", "Si", "Si", "Si", "Si", "Si", "Si", "Si", "Si", "Si", "Si", "Si", "Si", "Si", "Si", "Si", "Si", "Si", "Si", "Si", "Si", "Si", "Si", "Si", "Si", "Si", "Si", "Si", "Si", "Si", "Si", "Si", "Si", "Si", "Si", "Si", "Si", "Si", "Si", "Si", "Si", "Si", "Si", "Si", "Si", "Si", "Si", "Si", "Si", "Si", "Si", "Si", "Si", "Si", "Si", "Si", "Si", "Si", "Co", "Si", "Si", "Si", "Si", "Si", "Si", "Si", "Si", "Si", "Si", "Co", "Co", "Co", "Co", "Co", "Co", "Co", "Co", "Co", "Co", "Al", "Al", "Al", "Al", "Al", "Al", "Al", "Al", "Al", "Al", "Co", "Co", "Co", "Co", "Co", "Co", "Co", "Co", "Co", "Co", "Al", "Al", "Al", "Al", "Al", "Al", "Al", "Al", "Al", "Al", "Co", "Co", "Co", "Co", "Co", "Co", "Co", "Co", "Co", "Co", "Al", "Al", "Al", "Al", "Al", "Al", "Al", "Al", "Al", "Al"], "cartesian_positions_angstrom": [[-0.001, -7.353, -15.073], [-3.847, -7.355, -15.062], [-5.775, -9.388, -15.073], [-1.92, -9.388, -15.075], [-0.004, -3.365, -15.037], [-5.772, -5.34, -15.039], [-1.921, -5.338, -15.04], [-3.843, -3.369, -15.036], [-5.769, -1.402, -15.038], [-1.924, -1.402, -15.051], [-1.914, -7.349, -13.684], [-5.782, -7.348, -13.684], [-3.848, -9.4, -13.69], [-0.002, -9.393, -13.688], [-0.002, -5.325, -13.604], [-3.845, -5.326, -13.598], [-3.836, -1.418, -13.591], [-0.012, -1.415, -13.59], [-5.77, -3.37, -13.562], [-1.924, -3.357, -13.545], [-3.847, -7.383, -12.284], [-0.002, -7.357, -12.18], [-1.882, -9.385, -12.224], [-5.816, -9.378, -12.224], [-1.9, -5.34, -12.006], [-5.793, -5.34, -12.002], [-1.924, -1.372, -11.89], [-5.766, -1.429, -11.976], [-3.842, -3.374, -11.818], [-0.001, -3.354, -11.832], [-1.93, -7.425, -10.907], [-5.762, -7.423, -10.905], [-3.849, -9.39, -11.0], [-0.002, -9.268, -10.81], [-3.845, -5.519, -10.756], [-3.873, -1.194, -10.698], [0.026, -1.189, -10.703], [0.0, -5.528, -10.697], [-1.914, -3.4, -10.618], [-5.775, -3.4, -10.618], [-3.842, -7.588, -9.81], [0.003, -8.962, -8.355], [0.05, -0.275, -8.459], [-3.884, -0.293, -8.45], [0.006, -6.535, -8.478], [-3.838, -8.975, -7.812], [-1.906, -3.388, -8.253], [-5.777, -3.361, -8.245], [-3.845, -6.362, -8.092], [-0.013, -2.312, -7.412], [-3.824, -2.344, -7.411], [-1.824, -5.546, -7.392], [-5.862, -5.529, -7.395], [0.0, -2.221, -5.104], [0.0, -8.883, -5.104], [-3.846, -2.221, -5.104], [-3.846, -8.883, -5.104], [-5.77, -5.552, -5.104], [-1.923, -5.552, -5.104], [-5.77, -1.11, -4.318], [-5.77, -7.773, -4.318], [-1.923, -1.11, -4.318], [-1.923, -7.773, -4.318], [-3.846, -4.442, -4.318], [0.0, -4.442, -4.318], [-5.77, -1.11, -1.963], [-5.77, -7.773, -1.963], [-1.923, -1.11, -1.963], [-1.923, -7.773, -1.963], [-3.846, -4.442, -1.963], [0.0, -4.442, -1.963], [-3.846, 0.0, -1.178], [-3.846, -6.662, -1.178], [0.0, 0.0, -1.178], [0.0, -6.662, -1.178], [-1.923, -3.331, -1.178], [-5.77, -3.331, -1.178], [-3.846, 0.0, 1.178], [-3.846, -6.662, 1.178], [0.0, 0.0, 1.178], [0.0, -6.662, 1.178], [-1.923, -3.331, 1.178], [-5.77, -3.331, 1.178], [0.0, -8.883, 1.963], [-1.923, -5.552, 1.963], [-3.846, -8.883, 1.963], [-5.77, -5.552, 1.963], [0.0, -2.221, 1.963], [-3.846, -2.221, 1.963], [0.0, -8.883, 4.318], [-1.923, -5.552, 4.318], [-3.846, -8.883, 4.318], [-5.77, -5.552, 4.318], [0.0, -2.221, 4.318], [-3.846, -2.221, 4.318], [-5.77, -7.773, 5.104], [0.0, -4.442, 5.104], [-1.923, -7.773, 5.104], [-3.846, -4.442, 5.104], [-5.77, -1.11, 5.104], [-1.923, -1.11, 5.104], [-1.831, -1.139, 7.394], [-5.867, -1.118, 7.391], [-3.868, -4.314, 7.41], [0.015, -4.352, 7.411], [-1.922, -10.307, 8.1], [-1.912, -3.305, 8.241], [-5.787, -3.274, 8.249], [-1.932, -7.677, 7.801], [-0.005, -0.123, 8.464], [-0.046, -6.392, 8.449], [-3.809, -6.368, 8.439], [-5.77, -7.692, 8.301], [-1.929, -9.049, 9.796], [-1.924, -3.253, 10.61], [-5.783, -3.256, 10.612], [-0.006, -1.121, 10.685], [-0.031, -5.468, 10.692], [-3.829, -5.462, 10.688], [-3.852, -1.134, 10.736], [-5.774, -7.376, 10.787], [-1.927, -7.254, 10.993], [-3.846, -9.217, 10.892], [-0.012, -9.22, 10.895], [-0.004, -3.297, 11.826], [-3.856, -3.282, 11.814], [-1.932, -5.223, 11.964], [-5.775, -5.282, 11.883], [-1.908, -1.312, 11.99], [-5.797, -1.312, 11.99], [0.041, -7.268, 12.218], [-3.896, -7.262, 12.215], [-5.773, -9.285, 12.17], [-1.93, -9.266, 12.271], [-5.776, -3.293, 13.534], [-1.929, -3.28, 13.551], [0.005, -5.236, 13.581], [-3.863, -5.233, 13.581], [-3.854, -1.325, 13.586], [-0.004, -1.325, 13.591], [-5.774, -7.251, 13.677], [-1.929, -7.246, 13.68], [-3.862, -9.297, 13.673], [0.005, -9.298, 13.673], [-1.929, -5.25, 15.029], [-5.775, -5.249, 15.04], [-3.856, -3.282, 15.025], [-5.777, -1.312, 15.028], [-1.927, -1.311, 15.028], [-0.002, -3.286, 15.026], [-3.856, -7.256, 15.064], [-0.001, -7.256, 15.062], [-1.929, -9.29, 15.052], [-5.775, -9.292, 15.062], [-5.775, -3.28, 16.477], [-3.852, -9.281, 16.487], [-0.005, -1.292, 16.477], [-1.929, -3.28, 16.474], [-3.851, -5.268, 16.482], [-5.775, -7.27, 16.494], [-0.006, -9.281, 16.486], [-3.852, -1.291, 16.474], [-0.006, -5.268, 16.481], [-1.929, -7.269, 16.488], [-0.005, -3.279, 17.914], [-5.775, -9.283, 17.915], [-1.929, -1.291, 17.908], [-3.852, -3.279, 17.914], [-5.775, -5.267, 17.921], [-0.006, -7.268, 17.914], [-1.929, -9.283, 17.909], [-5.775, -1.291, 17.912], [-1.929, -5.267, 17.917], [-3.852, -7.269, 17.92], [-5.775, -3.278, 19.355], [-3.852, -9.282, 19.341], [-0.005, -1.29, 19.348], [-1.929, -3.278, 19.351], [-3.852, -5.267, 19.355], [-5.775, -7.27, 19.342], [-0.006, -9.282, 19.335], [-3.853, -1.29, 19.347], [-0.006, -5.266, 19.352], [-1.93, -7.27, 19.342]]}, "structure_relaxed_in_r2scan": {"lattice_angstrom": [[-7.693, 0.0, 0.0], [1.923, -9.993, 0.0], [-0.004, 0.093, 35.891]], "species": ["Co", "Co", "Co", "Co", "Co", "Co", "Co", "Co", "Co", "Co", "Al", "Al", "Al", "Al", "Al", "Al", "Al", "Al", "Al", "Al", "Co", "Co", "Co", "Co", "Co", "Co", "Co", "Co", "Co", "Co", "Si", "Si", "Si", "Si", "Si", "Si", "Si", "Si", "Si", "Si", "Co", "Si", "Si", "Si", "Si", "Si", "Si", "Si", "Si", "Si", "Si", "Si", "Si", "Si", "Si", "Si", "Si", "Si", "Si", "Si", "Si", "Si", "Si", "Si", "Si", "Si", "Si", "Si", "Si", "Si", "Si", "Si", "Si", "Si", "Si", "Si", "Si", "Si", "Si", "Si", "Si", "Si", "Si", "Si", "Si", "Si", "Si", "Si", "Si", "Si", "Si", "Si", "Si", "Si", "Si", "Si", "Si", "Si", "Si", "Si", "Si", "Si", "Si", "Si", "Si", "Si", "Si", "Si", "Si", "Si", "Si", "Si", "Si", "Co", "Si", "Si", "Si", "Si", "Si", "Si", "Si", "Si", "Si", "Si", "Co", "Co", "Co", "Co", "Co", "Co", "Co", "Co", "Co", "Co", "Al", "Al", "Al", "Al", "Al", "Al", "Al", "Al", "Al", "Al", "Co", "Co", "Co", "Co", "Co", "Co", "Co", "Co", "Co", "Co", "Al", "Al", "Al", "Al", "Al", "Al", "Al", "Al", "Al", "Al", "Co", "Co", "Co", "Co", "Co", "Co", "Co", "Co", "Co", "Co", "Al", "Al", "Al", "Al", "Al", "Al", "Al", "Al", "Al", "Al"], "cartesian_positions_angstrom": [[-0.001, -7.354, -15.081], [-3.847, -7.354, -15.065], [-5.775, -9.388, -15.083], [-1.92, -9.389, -15.086], [-0.004, -3.368, -15.024], [-5.77, -5.344, -15.035], [-1.924, -5.343, -15.034], [-3.844, -3.373, -15.032], [-5.769, -1.401, -15.036], [-1.926, -1.4, -15.049], [-1.911, -7.356, -13.672], [-5.783, -7.351, -13.671], [-3.847, -9.397, -13.688], [-0.003, -9.388, -13.686], [0.0, -5.331, -13.596], [-3.846, -5.328, -13.585], [-3.836, -1.421, -13.586], [-0.013, -1.411, -13.586], [-5.765, -3.371, -13.555], [-1.929, -3.36, -13.542], [-3.844, -7.385, -12.276], [-0.003, -7.348, -12.175], [-1.887, -9.398, -12.232], [-5.812, -9.378, -12.234], [-1.895, -5.336, -12.022], [-5.796, -5.325, -12.013], [-1.93, -1.402, -11.918], [-5.767, -1.424, -11.996], [-3.839, -3.379, -11.809], [-0.004, -3.33, -11.868], [-1.92, -7.422, -10.923], [-5.772, -7.414, -10.923], [-3.85, -9.397, -11.03], [-0.004, -9.293, -10.882], [-3.844, -5.515, -10.789], [-3.873, -1.209, -10.715], [0.022, -1.197, -10.728], [0.001, -5.506, -10.711], [-1.906, -3.411, -10.626], [-5.785, -3.401, -10.631], [-3.846, -7.6, -9.824], [-0.001, -8.977, -8.48], [0.042, -0.28, -8.462], [-3.883, -0.298, -8.453], [0.004, -6.566, -8.511], [-3.842, -8.994, -7.81], [-1.911, -3.412, -8.254], [-5.782, -3.378, -8.252], [-3.848, -6.398, -8.095], [-0.018, -2.321, -7.416], [-3.829, -2.352, -7.416], [-1.821, -5.58, -7.402], [-5.871, -5.557, -7.405], [0.0, -2.221, -5.104], [0.0, -8.883, -5.104], [-3.846, -2.221, -5.104], [-3.846, -8.883, -5.104], [-5.77, -5.552, -5.104], [-1.923, -5.552, -5.104], [-5.77, -1.11, -4.318], [-5.77, -7.773, -4.318], [-1.923, -1.11, -4.318], [-1.923, -7.773, -4.318], [-3.846, -4.442, -4.318], [0.0, -4.442, -4.318], [-5.77, -1.11, -1.963], [-5.77, -7.773, -1.963], [-1.923, -1.11, -1.963], [-1.923, -7.773, -1.963], [-3.846, -4.442, -1.963], [0.0, -4.442, -1.963], [-3.846, 0.0, -1.178], [-3.846, -6.662, -1.178], [0.0, 0.0, -1.178], [0.0, -6.662, -1.178], [-1.923, -3.331, -1.178], [-5.77, -3.331, -1.178], [-3.846, 0.0, 1.178], [-3.846, -6.662, 1.178], [0.0, 0.0, 1.178], [0.0, -6.662, 1.178], [-1.923, -3.331, 1.178], [-5.77, -3.331, 1.178], [0.0, -8.883, 1.963], [-1.923, -5.552, 1.963], [-3.846, -8.883, 1.963], [-5.77, -5.552, 1.963], [0.0, -2.221, 1.963], [-3.846, -2.221, 1.963], [0.0, -8.883, 4.318], [-1.923, -5.552, 4.318], [-3.846, -8.883, 4.318], [-5.77, -5.552, 4.318], [0.0, -2.221, 4.318], [-3.846, -2.221, 4.318], [-5.77, -7.773, 5.104], [0.0, -4.442, 5.104], [-1.923, -7.773, 5.104], [-3.846, -4.442, 5.104], [-5.77, -1.11, 5.104], [-1.923, -1.11, 5.104], [-1.824, -1.103, 7.404], [-5.874, -1.081, 7.401], [-3.866, -4.304, 7.414], [0.015, -4.338, 7.414], [-1.923, -10.259, 8.098], [-1.913, -3.28, 8.25], [-5.786, -3.248, 8.252], [-1.931, -7.657, 7.804], [-0.006, -0.091, 8.507], [-0.046, -6.378, 8.458], [-3.813, -6.359, 8.448], [-5.771, -7.672, 8.469], [-1.929, -9.044, 9.817], [-1.913, -3.254, 10.627], [-5.792, -3.245, 10.622], [-0.006, -1.15, 10.705], [-0.027, -5.458, 10.722], [-3.825, -5.447, 10.709], [-3.853, -1.141, 10.78], [-5.771, -7.356, 10.874], [-1.925, -7.249, 11.024], [-3.854, -9.226, 10.916], [-0.002, -9.234, 10.916], [-0.001, -3.325, 11.862], [-3.859, -3.277, 11.806], [-1.931, -5.23, 11.99], [-5.768, -5.254, 11.912], [-1.903, -1.33, 12.005], [-5.802, -1.319, 12.014], [0.038, -7.27, 12.227], [-3.888, -7.251, 12.225], [-5.772, -9.301, 12.167], [-1.931, -9.263, 12.267], [-5.769, -3.295, 13.534], [-1.933, -3.283, 13.547], [0.007, -5.244, 13.578], [-3.863, -5.234, 13.578], [-3.852, -1.325, 13.577], [-0.005, -1.323, 13.587], [-5.772, -7.26, 13.678], [-1.928, -7.251, 13.68], [-3.864, -9.292, 13.664], [0.008, -9.297, 13.662], [-1.929, -5.254, 15.027], [-5.773, -5.254, 15.04], [-3.854, -3.282, 15.022], [-5.775, -1.311, 15.025], [-1.928, -1.31, 15.026], [-0.002, -3.286, 15.014], [-3.855, -7.259, 15.078], [-0.0, -7.26, 15.075], [-1.928, -9.293, 15.056], [-5.774, -9.294, 15.072], [-5.775, -3.283, 16.488], [-3.851, -9.286, 16.5], [-0.005, -1.301, 16.488], [-1.928, -3.282, 16.485], [-3.851, -5.262, 16.495], [-5.774, -7.267, 16.511], [-0.005, -9.285, 16.499], [-3.852, -1.3, 16.486], [-0.005, -5.263, 16.493], [-1.928, -7.267, 16.504], [-0.005, -3.281, 17.94], [-5.774, -9.284, 17.939], [-1.928, -1.291, 17.93], [-3.851, -3.281, 17.94], [-5.774, -5.271, 17.95], [-0.006, -7.271, 17.942], [-1.929, -9.284, 17.931], [-5.775, -1.291, 17.936], [-1.928, -5.271, 17.945], [-3.85, -7.271, 17.95], [-5.775, -3.279, 19.396], [-3.851, -9.288, 19.378], [-0.005, -1.299, 19.388], [-1.928, -3.279, 19.393], [-3.85, -5.262, 19.395], [-5.774, -7.27, 19.382], [-0.005, -9.288, 19.371], [-3.851, -1.3, 19.386], [-0.005, -5.261, 19.394], [-1.928, -7.27, 19.382]]}}, {"contact_face": "(111)", "contact_strains_percent": [-3.7, -3.7], "area_angstrom2": 38.4, "formula": "Al21Co24Si48", "electron_barrier_eV": 0.08, "hole_barrier_eV": 1.04, "interface_energy_J_per_m2": 0.44, "k_mesh": [6, 6, 1], "largest_force_eV_per_angstrom": 0.066, "relaxation_settled": true, "thickest_mixed_layer_angstrom": 0.0, "contact_atoms": 45, "contact_atoms_over_3.6_angstrom_from_the_semiconductors": 27, "structure_from_the_learned_potential": {"lattice_angstrom": [[0.0, 6.662, 0.0], [-5.77, -3.331, 0.0], [-1.939, 1.1, 36.767]], "species": ["Al", "Al", "Al", "Co", "Co", "Co", "Al", "Al", "Al", "Co", "Co", "Co", "Si", "Si", "Si", "Si", "Si", "Si", "Si", "Si", "Si", "Si", "Si", "Si", "Si", "Si", "Si", "Si", "Si", "Si", "Si", "Si", "Si", "Si", "Si", "Si", "Si", "Si", "Si", "Si", "Si", "Si", "Si", "Si", "Si", "Si", "Si", "Si", "Si", "Si", "Si", "Si", "Si", "Si", "Si", "Si", "Si", "Si", "Si", "Si", "Co", "Co", "Co", "Al", "Al", "Al", "Co", "Co", "Co", "Al", "Al", "Al", "Co", "Co", "Co", "Al", "Al", "Al", "Co", "Co", "Co", "Al", "Al", "Al", "Co", "Co", "Co", "Al", "Al", "Al", "Co", "Co", "Co"], "cartesian_positions_angstrom": [[-3.838, 0.008, -15.093], [-1.915, 3.34, -15.093], [-5.761, 3.339, -15.093], [-1.91, 5.562, -14.227], [-5.764, -1.1, -14.228], [-3.837, 2.225, -14.226], [-3.838, 4.451, -13.447], [-5.76, 1.119, -13.421], [-1.914, 1.119, -13.42], [-3.836, 0.023, -12.571], [-0.001, 6.665, -12.572], [-1.902, 3.335, -12.569], [-3.837, 2.175, -11.916], [-1.865, 5.589, -11.914], [-0.037, 2.258, -11.918], [-3.838, -0.751, -10.479], [-2.572, 3.718, -10.475], [-5.101, 3.721, -10.478], [-3.842, -0.037, -8.256], [-1.954, 3.354, -8.254], [-5.73, 3.354, -8.258], [-5.765, 1.112, -7.514], [-1.918, 1.112, -7.514], [-3.844, 4.444, -7.383], [-1.923, 1.11, -5.104], [-3.846, -2.221, -5.104], [0.0, 4.442, -5.104], [0.0, 2.221, -4.318], [-1.923, -1.11, -4.318], [-3.846, 2.221, -4.318], [0.0, 2.221, -1.963], [-1.923, -1.11, -1.963], [-3.846, 2.221, -1.963], [-3.846, 0.0, -1.178], [0.0, 6.662, -1.178], [-1.923, 3.331, -1.178], [-3.846, 0.0, 1.178], [0.0, 6.662, 1.178], [-1.923, 3.331, 1.178], [-1.923, 1.11, 1.963], [-3.846, -2.221, 1.963], [0.0, 4.442, 1.963], [-1.923, 1.11, 4.318], [-3.846, -2.221, 4.318], [0.0, 4.442, 4.318], [0.0, 2.221, 5.104], [-1.923, -1.11, 5.104], [-3.846, 2.221, 5.104], [-5.773, -1.111, 7.382], [-1.929, 5.55, 7.514], [-3.854, 2.221, 7.515], [-5.777, -3.29, 8.253], [-3.886, -0.02, 8.254], [-1.893, 3.308, 8.252], [-1.276, 2.95, 10.475], [-5.778, -2.572, 10.475], [-4.511, -0.384, 10.475], [-3.804, 4.407, 11.908], [-5.776, 1.166, 11.908], [-1.982, 1.078, 11.91], [-5.778, 3.317, 12.567], [-1.94, 3.333, 12.568], [-3.843, 0.003, 12.568], [-1.932, 5.547, 13.416], [-3.855, 2.217, 13.417], [-5.778, -1.114, 13.444], [-3.851, 4.435, 14.221], [-1.934, 1.104, 14.222], [-5.778, 1.111, 14.222], [-1.931, 3.327, 15.088], [-3.855, -0.004, 15.088], [-5.778, 3.327, 15.088], [-1.931, 5.548, 15.902], [-3.854, 2.217, 15.902], [-5.777, -1.114, 15.904], [-5.778, 1.107, 16.729], [-1.932, 1.106, 16.729], [-3.854, 4.438, 16.729], [-3.854, -0.003, 17.557], [-5.777, 3.328, 17.557], [-1.931, 3.328, 17.557], [-1.931, 5.549, 18.381], [-3.854, 2.218, 18.381], [-5.777, -1.114, 18.381], [-5.777, 1.108, 19.206], [-1.93, 1.108, 19.206], [-3.854, 4.439, 19.206], [-3.854, -0.003, 20.032], [-5.777, 3.328, 20.032], [-1.931, 3.328, 20.032], [-1.93, 5.549, 20.86], [-3.853, 2.219, 20.861], [-5.777, -1.113, 20.859]]}, "structure_relaxed_in_r2scan": {"lattice_angstrom": [[0.0, 6.662, 0.0], [-5.77, -3.331, 0.0], [-1.933, 1.097, 36.798]], "species": ["Al", "Al", "Al", "Co", "Co", "Co", "Al", "Al", "Al", "Co", "Co", "Co", "Si", "Si", "Si", "Si", "Si", "Si", "Si", "Si", "Si", "Si", "Si", "Si", "Si", "Si", "Si", "Si", "Si", "Si", "Si", "Si", "Si", "Si", "Si", "Si", "Si", "Si", "Si", "Si", "Si", "Si", "Si", "Si", "Si", "Si", "Si", "Si", "Si", "Si", "Si", "Si", "Si", "Si", "Si", "Si", "Si", "Si", "Si", "Si", "Co", "Co", "Co", "Al", "Al", "Al", "Co", "Co", "Co", "Al", "Al", "Al", "Co", "Co", "Co", "Al", "Al", "Al", "Co", "Co", "Co", "Al", "Al", "Al", "Co", "Co", "Co", "Al", "Al", "Al", "Co", "Co", "Co"], "cartesian_positions_angstrom": [[-3.836, 0.002, -15.09], [-1.914, 3.338, -15.088], [-5.756, 3.339, -15.09], [-1.903, 5.558, -14.218], [-5.759, -1.104, -14.211], [-3.83, 2.218, -14.218], [-3.838, 4.449, -13.421], [-5.76, 1.117, -13.402], [-1.914, 1.117, -13.402], [-3.836, 0.014, -12.571], [0.004, 6.664, -12.573], [-1.923, 3.343, -12.57], [-3.832, 2.149, -11.878], [-1.843, 5.593, -11.878], [-0.06, 2.267, -11.872], [-3.846, -0.743, -10.485], [-2.58, 3.722, -10.486], [-5.119, 3.719, -10.486], [-3.847, -0.033, -8.254], [-1.956, 3.355, -8.256], [-5.738, 3.356, -8.256], [-5.765, 1.115, -7.508], [-1.92, 1.111, -7.508], [-3.843, 4.444, -7.391], [-1.923, 1.11, -5.104], [-3.846, -2.221, -5.104], [0.0, 4.442, -5.104], [0.0, 2.221, -4.318], [-1.923, -1.11, -4.318], [-3.846, 2.221, -4.318], [0.0, 2.221, -1.963], [-1.923, -1.11, -1.963], [-3.846, 2.221, -1.963], [-3.846, 0.0, -1.178], [0.0, 6.662, -1.178], [-1.923, 3.331, -1.178], [-3.846, 0.0, 1.178], [0.0, 6.662, 1.178], [-1.923, 3.331, 1.178], [-1.923, 1.11, 1.963], [-3.846, -2.221, 1.963], [0.0, 4.442, 1.963], [-1.923, 1.11, 4.318], [-3.846, -2.221, 4.318], [0.0, 4.442, 4.318], [0.0, 2.221, 5.104], [-1.923, -1.11, 5.104], [-3.846, 2.221, 5.104], [-5.773, -1.111, 7.389], [-1.926, 5.553, 7.506], [-3.851, 2.218, 7.506], [-5.769, -3.297, 8.25], [-3.878, -0.023, 8.251], [-1.89, 3.309, 8.252], [-1.265, 2.946, 10.48], [-5.769, -2.584, 10.48], [-4.498, -0.383, 10.48], [-3.785, 4.4, 11.864], [-5.783, 1.188, 11.87], [-2.003, 1.074, 11.87], [-5.779, 3.323, 12.565], [-1.923, 3.324, 12.562], [-3.849, 0.003, 12.565], [-1.932, 5.55, 13.392], [-3.855, 2.219, 13.392], [-5.777, -1.113, 13.411], [-3.857, 4.441, 14.202], [-1.943, 1.11, 14.208], [-5.785, 1.118, 14.208], [-1.933, 3.33, 15.078], [-3.86, -0.003, 15.08], [-5.78, 3.334, 15.08], [-1.931, 5.55, 15.888], [-3.855, 2.218, 15.888], [-5.782, -1.11, 15.894], [-5.777, 1.109, 16.733], [-1.932, 1.107, 16.733], [-3.855, 4.439, 16.73], [-3.853, -0.004, 17.561], [-5.775, 3.329, 17.561], [-1.931, 3.329, 17.56], [-1.928, 5.548, 18.393], [-3.852, 2.216, 18.393], [-5.775, -1.114, 18.393], [-5.774, 1.105, 19.226], [-1.926, 1.107, 19.226], [-3.848, 4.436, 19.226], [-3.848, -0.005, 20.054], [-5.772, 3.324, 20.054], [-1.925, 3.325, 20.056], [-1.925, 5.546, 20.899], [-3.848, 2.215, 20.899], [-5.767, -1.119, 20.893]]}}, {"contact_face": "(100)", "contact_strains_percent": [6.2, -3.7], "area_angstrom2": 89.7, "formula": "Al44Co57Si106", "electron_barrier_eV": 0.6, "hole_barrier_eV": 0.52, "interface_energy_J_per_m2": 0.9, "rough_electron_barriers_at_the_semiconductors_upper_and_lower_faces_from_the_field_in_its_middle_eV": [0.55, 0.66], "depth_of_the_deepest_atom_whose_bonding_differs_from_the_bulks_angstrom": 6.3, "k_mesh": [4, 2, 1], "largest_force_eV_per_angstrom": 0.083, "relaxation_settled": true, "thickest_mixed_layer_angstrom": 1.5, "contact_atoms": 101, "contact_atoms_over_3.6_angstrom_from_the_semiconductors": 55, "structure_from_the_learned_potential": {"lattice_angstrom": [[0.0, 6.662, 0.0], [-13.463, -3.331, 0.0], [-3.148, 0.944, 35.152]], "species": ["Co", "Co", "Co", "Co", "Co", "Co", "Co", "Co", "Co", "Co", "Co", "Al", "Al", "Al", "Al", "Al", "Al", "Al", "Al", "Al", "Al", "Al", "Co", "Co", "Co", "Co", "Co", "Co", "Co", "Co", "Co", "Co", "Co", "Si", "Si", "Si", "Si", "Si", "Si", "Si", "Si", "Si", "Si", "Si", "Co", "Si", "Si", "Si", "Si", "Si", "Si", "Si", "Si", "Si", "Si", "Si", "Si", "Si", "Si", "Si", "Si", "Si", "Si", "Si", "Si", "Si", "Si", "Si", "Si", "Si", "Si", "Si", "Si", "Si", "Si", "Si", "Si", "Si", "Si", "Si", "Si", "Si", "Si", "Si", "Si", "Si", "Si", "Si", "Si", "Si", "Si", "Si", "Si", "Si", "Si", "Si", "Si", "Si", "Si", "Si", "Si", "Si", "Si", "Si", "Si", "Si", "Si", "Si", "Si", "Si", "Si", "Si", "Si", "Si", "Si", "Si", "Si", "Si", "Si", "Si", "Si", "Si", "Si", "Si", "Si", "Si", "Si", "Si", "Si", "Co", "Si", "Si", "Si", "Si", "Si", "Si", "Si", "Si", "Si", "Si", "Si", "Co", "Co", "Co", "Co", "Co", "Co", "Co", "Co", "Co", "Co", "Co", "Al", "Al", "Al", "Al", "Al", "Al", "Al", "Al", "Al", "Al", "Al", "Co", "Co", "Co", "Co", "Co", "Co", "Co", "Co", "Co", "Co", "Co", "Al", "Al", "Al", "Al", "Al", "Al", "Al", "Al", "Al", "Al", "Al", "Co", "Co", "Co", "Co", "Co", "Co", "Co", "Co", "Co", "Co", "Co", "Al", "Al", "Al", "Al", "Al", "Al", "Al", "Al", "Al", "Al", "Al"], "cartesian_positions_angstrom": [[-5.555, 3.09, -14.849], [-4.319, 0.351, -14.844], [-6.792, -0.833, -14.827], [-3.089, 4.282, -14.79], [-1.853, 1.538, -14.778], [-8.011, 1.908, -14.802], [-0.638, 5.485, -14.762], [-9.227, -2.043, -14.775], [-10.451, 0.687, -14.759], [-12.892, -0.563, -14.744], [-11.662, 3.393, -14.749], [-4.97, 5.059, -13.502], [-6.172, 1.106, -13.501], [-3.672, 2.298, -13.48], [-2.476, -0.419, -13.422], [-7.393, 3.88, -13.424], [-8.622, -0.058, -13.424], [-1.276, 3.504, -13.366], [-9.821, 2.687, -13.364], [-0.023, 0.772, -13.346], [-12.281, 1.423, -13.342], [-11.058, -1.284, -13.347], [-5.523, 2.954, -12.15], [-4.342, 0.382, -12.036], [-3.176, 4.382, -11.98], [-6.812, -0.735, -11.951], [-7.943, 1.863, -11.873], [-10.383, 0.766, -11.885], [-0.666, 5.391, -11.774], [-12.943, -0.591, -11.82], [-11.624, 3.416, -11.76], [-9.208, -1.922, -11.789], [-1.839, 1.376, -11.782], [-5.092, 5.03, -10.934], [-3.726, 2.358, -10.856], [-6.085, 1.135, -10.72], [-7.245, 3.807, -10.779], [-2.67, -0.444, -10.636], [-1.45, 3.436, -10.643], [-8.545, -0.023, -10.616], [-12.204, 1.337, -10.604], [-9.705, 2.773, -10.6], [-11.056, -1.107, -10.599], [-0.045, 0.648, -10.546], [-3.695, 4.203, -9.493], [-5.828, 3.526, -8.672], [-5.796, 1.147, -8.272], [-3.654, -0.027, -8.419], [-11.506, 0.026, -8.379], [-7.87, -0.032, -8.347], [-13.423, -3.208, -8.238], [-9.61, 3.269, -8.264], [-1.808, 3.36, -8.269], [-13.408, 1.187, -7.485], [-7.676, 4.444, -7.486], [-1.878, 1.163, -7.429], [-11.49, -2.185, -7.453], [-9.652, 1.11, -7.414], [-3.778, 4.552, -7.37], [-7.693, 4.442, -5.104], [-3.846, 4.442, -5.104], [-5.77, 1.11, -5.104], [0.0, 4.442, -5.104], [-1.923, 1.11, -5.104], [-9.616, 1.11, -5.104], [-11.539, -2.221, -5.104], [-5.77, -1.11, -4.318], [-1.923, 5.552, -4.318], [-3.846, 2.221, -4.318], [-11.539, 2.221, -4.318], [0.0, 2.221, -4.318], [-7.693, 2.221, -4.318], [-9.616, -1.11, -4.318], [-5.77, -1.11, -1.963], [-1.923, 5.552, -1.963], [-3.846, 2.221, -1.963], [-11.539, 2.221, -1.963], [0.0, 2.221, -1.963], [-7.693, 2.221, -1.963], [-9.616, -1.11, -1.963], [-3.846, 0.0, -1.178], [0.0, 6.662, -1.178], [-1.923, 3.331, -1.178], [-9.616, 3.331, -1.178], [-11.539, 0.0, -1.178], [-5.77, 3.331, -1.178], [-7.693, 0.0, -1.178], [-3.846, 0.0, 1.178], [0.0, 6.662, 1.178], [-1.923, 3.331, 1.178], [-9.616, 3.331, 1.178], [-11.539, 0.0, 1.178], [-5.77, 3.331, 1.178], [-7.693, 0.0, 1.178], [-1.923, 1.11, 1.963], [-11.539, -2.221, 1.963], [0.0, 4.442, 1.963], [-7.693, 4.442, 1.963], [-9.616, 1.11, 1.963], [-3.846, 4.442, 1.963], [-5.77, 1.11, 1.963], [-1.923, 1.11, 4.318], [-11.539, -2.221, 4.318], [0.0, 4.442, 4.318], [-7.693, 4.442, 4.318], [-9.616, 1.11, 4.318], [-3.846, 4.442, 4.318], [-5.77, 1.11, 4.318], [0.0, 2.221, 5.104], [-9.616, -1.11, 5.104], [-11.539, 2.221, 5.104], [-5.77, -1.11, 5.104], [-7.693, 2.221, 5.104], [-1.923, 5.552, 5.104], [-3.846, 2.221, 5.104], [-5.925, -1.197, 7.339], [-11.578, 2.235, 7.406], [-13.447, -1.105, 7.424], [-7.758, 2.153, 7.455], [-3.874, 2.206, 7.543], [-9.689, -1.179, 7.516], [-7.774, -0.094, 8.284], [-11.582, 0.071, 8.245], [-5.891, 3.304, 8.298], [-13.44, -3.298, 8.267], [-9.681, 3.213, 8.336], [-3.873, 0.056, 8.602], [-1.963, 5.57, 7.605], [-1.851, 3.284, 8.319], [-5.756, -1.121, 9.475], [-11.738, 0.687, 10.54], [-9.394, 2.279, 10.561], [-13.16, -3.205, 10.618], [-10.524, -1.958, 10.628], [-7.893, -0.501, 10.658], [-6.697, 3.418, 10.6], [-3.27, 1.488, 10.662], [-0.969, 2.938, 10.564], [-5.62, 0.56, 10.901], [-2.016, 5.722, 10.842], [-4.291, 4.552, 10.813], [-7.541, 1.588, 11.733], [-9.872, 0.064, 11.762], [-12.422, -1.214, 11.77], [-13.572, 1.382, 11.748], [-11.247, 2.787, 11.823], [-4.977, 2.509, 11.876], [-8.636, 4.151, 11.843], [-1.437, 1.09, 11.893], [-6.168, -1.46, 11.979], [-2.59, 3.699, 11.99], [-3.789, -0.209, 12.201], [-9.328, 2.096, 13.336], [-10.545, -1.867, 13.334], [-11.752, 0.808, 13.329], [-6.856, 3.291, 13.401], [-8.075, -0.6, 13.362], [-13.012, -3.115, 13.354], [-0.732, 2.942, 13.4], [-5.671, 0.601, 13.465], [-3.2, 1.776, 13.468], [-1.928, 5.644, 13.448], [-4.395, 4.454, 13.488], [-11.159, 2.815, 14.727], [-8.708, 4.058, 14.75], [-9.923, 0.108, 14.737], [-12.364, -1.132, 14.755], [-6.258, -1.402, 14.774], [-13.578, 1.579, 14.772], [-7.494, 1.342, 14.773], [-1.343, 0.978, 14.784], [-5.032, 2.525, 14.827], [-2.564, 3.7, 14.832], [-3.797, -0.213, 14.844], [-10.538, -1.869, 16.147], [-9.326, 2.083, 16.149], [-8.094, -0.648, 16.158], [-12.979, -3.093, 16.166], [-11.754, 0.848, 16.157], [-1.958, 5.683, 16.2], [-0.732, 2.954, 16.19], [-4.412, 4.487, 16.209], [-3.183, 1.743, 16.211], [-6.873, 3.292, 16.177], [-5.642, 0.549, 16.195], [-11.155, 2.83, 17.552], [-9.931, 0.106, 17.549], [-8.706, 4.044, 17.548], [-13.59, 1.606, 17.579], [-12.37, -1.116, 17.568], [-2.569, 3.713, 17.596], [-1.346, 0.992, 17.588], [-5.021, 2.511, 17.585], [-3.793, -0.221, 17.597], [-7.479, 1.312, 17.555], [-6.25, -1.42, 17.572], [-10.542, -1.861, 18.945], [-9.318, 2.075, 18.928], [-8.089, -0.661, 18.934], [-12.987, -3.076, 18.973], [-11.77, 0.868, 18.955], [-1.961, 5.686, 18.992], [-0.743, 2.976, 18.99], [-4.405, 4.47, 18.984], [-3.177, 1.744, 18.989], [-6.858, 3.271, 18.946], [-5.629, 0.535, 18.961]]}, "structure_relaxed_in_r2scan": {"lattice_angstrom": [[0.0, 6.662, 0.0], [-13.463, -3.331, 0.0], [-3.209, 0.913, 35.168]], "species": ["Co", "Co", "Co", "Co", "Co", "Co", "Co", "Co", "Co", "Co", "Co", "Al", "Al", "Al", "Al", "Al", "Al", "Al", "Al", "Al", "Al", "Al", "Co", "Co", "Co", "Co", "Co", "Co", "Co", "Co", "Co", "Co", "Co", "Si", "Si", "Si", "Si", "Si", "Si", "Si", "Si", "Si", "Si", "Si", "Co", "Si", "Si", "Si", "Si", "Si", "Si", "Si", "Si", "Si", "Si", "Si", "Si", "Si", "Si", "Si", "Si", "Si", "Si", "Si", "Si", "Si", "Si", "Si", "Si", "Si", "Si", "Si", "Si", "Si", "Si", "Si", "Si", "Si", "Si", "Si", "Si", "Si", "Si", "Si", "Si", "Si", "Si", "Si", "Si", "Si", "Si", "Si", "Si", "Si", "Si", "Si", "Si", "Si", "Si", "Si", "Si", "Si", "Si", "Si", "Si", "Si", "Si", "Si", "Si", "Si", "Si", "Si", "Si", "Si", "Si", "Si", "Si", "Si", "Si", "Si", "Si", "Si", "Si", "Si", "Si", "Si", "Si", "Si", "Si", "Co", "Si", "Si", "Si", "Si", "Si", "Si", "Si", "Si", "Si", "Si", "Si", "Co", "Co", "Co", "Co", "Co", "Co", "Co", "Co", "Co", "Co", "Co", "Al", "Al", "Al", "Al", "Al", "Al", "Al", "Al", "Al", "Al", "Al", "Co", "Co", "Co", "Co", "Co", "Co", "Co", "Co", "Co", "Co", "Co", "Al", "Al", "Al", "Al", "Al", "Al", "Al", "Al", "Al", "Al", "Al", "Co", "Co", "Co", "Co", "Co", "Co", "Co", "Co", "Co", "Co", "Co", "Al", "Al", "Al", "Al", "Al", "Al", "Al", "Al", "Al", "Al", "Al"], "cartesian_positions_angstrom": [[-5.531, 3.104, -14.865], [-4.294, 0.376, -14.854], [-6.775, -0.812, -14.835], [-3.063, 4.314, -14.797], [-1.825, 1.563, -14.778], [-7.994, 1.924, -14.814], [-0.615, 5.508, -14.76], [-9.205, -2.026, -14.784], [-10.431, 0.705, -14.757], [-12.866, -0.538, -14.746], [-11.641, 3.416, -14.753], [-4.945, 5.081, -13.523], [-6.151, 1.126, -13.517], [-3.652, 2.324, -13.502], [-2.456, -0.387, -13.432], [-7.352, 3.889, -13.446], [-8.604, -0.049, -13.425], [-1.246, 3.526, -13.375], [-9.808, 2.7, -13.379], [-0.0, 0.805, -13.349], [-12.259, 1.449, -13.343], [-11.024, -1.262, -13.347], [-5.488, 2.952, -12.144], [-4.31, 0.404, -12.038], [-3.145, 4.41, -12.0], [-6.792, -0.686, -11.966], [-7.952, 1.923, -11.912], [-10.367, 0.788, -11.892], [-0.648, 5.435, -11.807], [-12.913, -0.552, -11.828], [-11.614, 3.515, -11.784], [-9.113, -2.041, -11.826], [-1.823, 1.403, -11.784], [-5.073, 5.045, -10.984], [-3.698, 2.401, -10.907], [-6.082, 1.159, -10.776], [-7.19, 3.822, -10.796], [-2.637, -0.439, -10.652], [-1.403, 3.483, -10.673], [-8.558, -0.051, -10.659], [-12.182, 1.399, -10.616], [-9.758, 2.742, -10.616], [-10.995, -1.106, -10.632], [-0.017, 0.681, -10.57], [-3.698, 4.23, -9.506], [-5.822, 3.541, -8.69], [-5.792, 1.148, -8.36], [-3.642, -0.013, -8.421], [-11.495, 0.002, -8.42], [-7.87, -0.03, -8.37], [-13.39, -3.211, -8.259], [-9.604, 3.256, -8.28], [-1.77, 3.368, -8.296], [-13.361, 1.174, -7.49], [-7.661, 4.439, -7.492], [-1.851, 1.169, -7.443], [-11.468, -2.178, -7.442], [-9.663, 1.094, -7.417], [-3.679, 4.559, -7.374], [-7.693, 4.442, -5.104], [-3.846, 4.442, -5.104], [-5.77, 1.11, -5.104], [0.0, 4.442, -5.104], [-1.923, 1.11, -5.104], [-9.616, 1.11, -5.104], [-11.539, -2.221, -5.104], [-5.77, -1.11, -4.318], [-1.923, 5.552, -4.318], [-3.846, 2.221, -4.318], [-11.539, 2.221, -4.318], [0.0, 2.221, -4.318], [-7.693, 2.221, -4.318], [-9.616, -1.11, -4.318], [-5.77, -1.11, -1.963], [-1.923, 5.552, -1.963], [-3.846, 2.221, -1.963], [-11.539, 2.221, -1.963], [0.0, 2.221, -1.963], [-7.693, 2.221, -1.963], [-9.616, -1.11, -1.963], [-3.846, 0.0, -1.178], [0.0, 6.662, -1.178], [-1.923, 3.331, -1.178], [-9.616, 3.331, -1.178], [-11.539, 0.0, -1.178], [-5.77, 3.331, -1.178], [-7.693, 0.0, -1.178], [-3.846, 0.0, 1.178], [0.0, 6.662, 1.178], [-1.923, 3.331, 1.178], [-9.616, 3.331, 1.178], [-11.539, 0.0, 1.178], [-5.77, 3.331, 1.178], [-7.693, 0.0, 1.178], [-1.923, 1.11, 1.963], [-11.539, -2.221, 1.963], [0.0, 4.442, 1.963], [-7.693, 4.442, 1.963], [-9.616, 1.11, 1.963], [-3.846, 4.442, 1.963], [-5.77, 1.11, 1.963], [-1.923, 1.11, 4.318], [-11.539, -2.221, 4.318], [0.0, 4.442, 4.318], [-7.693, 4.442, 4.318], [-9.616, 1.11, 4.318], [-3.846, 4.442, 4.318], [-5.77, 1.11, 4.318], [0.0, 2.221, 5.104], [-9.616, -1.11, 5.104], [-11.539, 2.221, 5.104], [-5.77, -1.11, 5.104], [-7.693, 2.221, 5.104], [-1.923, 5.552, 5.104], [-3.846, 2.221, 5.104], [-5.952, -1.228, 7.347], [-11.564, 2.222, 7.404], [-13.431, -1.117, 7.415], [-7.757, 2.15, 7.455], [-3.862, 2.179, 7.557], [-9.697, -1.184, 7.516], [-7.782, -0.098, 8.281], [-11.586, 0.062, 8.272], [-5.883, 3.285, 8.313], [-13.422, -3.309, 8.284], [-9.673, 3.217, 8.336], [-3.844, 0.033, 8.646], [-1.958, 5.556, 7.597], [-1.819, 3.27, 8.32], [-5.792, -1.128, 9.484], [-11.824, 0.699, 10.561], [-9.387, 2.3, 10.547], [-13.04, -3.14, 10.623], [-10.647, -2.005, 10.666], [-7.937, -0.531, 10.668], [-6.746, 3.435, 10.616], [-3.284, 1.473, 10.716], [-0.936, 2.923, 10.576], [-5.638, 0.554, 10.922], [-2.179, 5.688, 10.842], [-4.323, 4.613, 10.886], [-7.566, 1.576, 11.723], [-9.92, 0.032, 11.754], [-12.526, -1.115, 11.784], [-13.725, 1.524, 11.79], [-11.248, 2.586, 11.795], [-5.037, 2.51, 11.898], [-8.682, 4.162, 11.839], [-1.418, 0.943, 11.912], [-6.208, -1.466, 12.003], [-2.642, 3.514, 11.88], [-3.878, -0.14, 12.239], [-9.363, 2.07, 13.324], [-10.589, -1.885, 13.318], [-11.808, 0.782, 13.328], [-6.896, 3.284, 13.398], [-8.124, -0.609, 13.359], [-13.017, -3.139, 13.335], [-0.796, 2.939, 13.385], [-5.726, 0.604, 13.485], [-3.231, 1.766, 13.487], [-2.001, 5.624, 13.448], [-4.415, 4.449, 13.483], [-11.195, 2.794, 14.714], [-8.753, 4.048, 14.734], [-9.965, 0.091, 14.733], [-12.407, -1.15, 14.729], [-6.3, -1.414, 14.768], [-13.624, 1.57, 14.764], [-7.544, 1.339, 14.764], [-1.369, 0.96, 14.777], [-5.074, 2.524, 14.829], [-2.603, 3.689, 14.831], [-3.839, -0.218, 14.855], [-10.579, -1.88, 16.139], [-9.366, 2.072, 16.144], [-8.134, -0.659, 16.154], [-13.012, -3.108, 16.159], [-11.795, 0.832, 16.149], [-1.997, 5.673, 16.202], [-0.769, 2.941, 16.182], [-4.448, 4.48, 16.213], [-3.218, 1.732, 16.215], [-6.912, 3.285, 16.174], [-5.681, 0.543, 16.201], [-11.194, 2.818, 17.551], [-9.972, 0.097, 17.55], [-8.748, 4.033, 17.542], [-13.628, 1.592, 17.58], [-12.41, -1.127, 17.564], [-2.602, 3.702, 17.604], [-1.38, 0.981, 17.587], [-5.057, 2.506, 17.593], [-3.829, -0.228, 17.608], [-7.519, 1.305, 17.552], [-6.288, -1.427, 17.573], [-10.579, -1.872, 18.947], [-9.356, 2.063, 18.931], [-8.128, -0.67, 18.936], [-13.026, -3.088, 18.979], [-11.809, 0.855, 18.964], [-1.998, 5.678, 19.003], [-0.779, 2.964, 18.999], [-4.44, 4.463, 18.994], [-3.212, 1.735, 19.0], [-6.894, 3.265, 18.947], [-5.665, 0.53, 18.97]]}}, {"contact_face": "(111)", "contact_strains_percent": [-3.7, -3.7], "area_angstrom2": 38.4, "formula": "Al21Co27Si47", "electron_barrier_eV": 0.29, "hole_barrier_eV": 0.83, "interface_energy_J_per_m2": 0.99, "rough_electron_barriers_at_the_semiconductors_upper_and_lower_faces_from_the_field_in_its_middle_eV": [0.22, 0.37], "depth_of_the_deepest_atom_whose_bonding_differs_from_the_bulks_angstrom": 3.9, "k_mesh": [6, 6, 1], "largest_force_eV_per_angstrom": 0.113, "relaxation_settled": true, "thickest_mixed_layer_angstrom": 0.9, "contact_atoms": 48, "contact_atoms_over_3.6_angstrom_from_the_semiconductors": 28, "structure_from_the_learned_potential": {"lattice_angstrom": [[0.0, 6.662, 0.0], [-5.77, -3.331, 0.0], [1.917, 1.099, 36.675]], "species": ["Al", "Al", "Al", "Co", "Co", "Co", "Al", "Al", "Al", "Co", "Co", "Co", "Si", "Si", "Co", "Si", "Si", "Si", "Si", "Si", "Si", "Si", "Si", "Si", "Si", "Si", "Si", "Si", "Si", "Si", "Si", "Si", "Si", "Si", "Si", "Si", "Si", "Si", "Si", "Si", "Si", "Si", "Si", "Si", "Si", "Si", "Si", "Si", "Si", "Si", "Si", "Si", "Si", "Si", "Si", "Si", "Si", "Co", "Co", "Si", "Si", "Si", "Co", "Co", "Co", "Al", "Al", "Al", "Co", "Co", "Co", "Al", "Al", "Al", "Co", "Co", "Co", "Al", "Al", "Al", "Co", "Co", "Co", "Al", "Al", "Al", "Co", "Co", "Co", "Al", "Al", "Al", "Co", "Co", "Co"], "cartesian_positions_angstrom": [[-1.922, 3.339, -13.117], [-3.848, 0.004, -13.117], [-5.767, 3.335, -13.117], [-3.846, 4.446, -12.3], [-5.769, 1.115, -12.3], [-1.923, 1.114, -12.273], [-1.922, -1.014, -11.36], [-3.766, 2.18, -11.361], [-0.079, 2.18, -11.36], [-3.934, -0.046, -10.65], [-5.679, 3.283, -10.65], [-1.923, 3.441, -10.65], [-3.846, 4.447, -10.018], [-5.769, 1.116, -10.018], [-1.92, 1.116, -9.601], [-3.832, 0.008, -8.412], [0.002, 6.67, -8.41], [-1.915, 3.326, -8.411], [0.01, 4.445, -7.444], [-3.835, 4.446, -7.444], [-1.912, 1.113, -7.435], [-1.923, 1.11, -5.104], [-3.846, -2.221, -5.104], [0.0, 4.442, -5.104], [0.0, 2.221, -4.318], [-1.923, -1.11, -4.318], [-3.846, 2.221, -4.318], [0.0, 2.221, -1.963], [-1.923, -1.11, -1.963], [-3.846, 2.221, -1.963], [-3.846, 0.0, -1.178], [0.0, 6.662, -1.178], [-1.923, 3.331, -1.178], [-3.846, 0.0, 1.178], [0.0, 6.662, 1.178], [-1.923, 3.331, 1.178], [-1.923, 1.11, 1.963], [-3.846, -2.221, 1.963], [0.0, 4.442, 1.963], [-1.923, 1.11, 4.318], [-3.846, -2.221, 4.318], [0.0, 4.442, 4.318], [0.0, 2.221, 5.104], [-1.923, -1.11, 5.104], [-3.846, 2.221, 5.104], [-1.951, -1.098, 7.462], [-5.749, -1.098, 7.463], [-3.85, 2.191, 7.463], [-1.927, 3.33, 8.188], [-5.774, 3.329, 8.188], [-3.851, -0.002, 8.339], [-1.944, 3.328, 10.519], [-0.021, -0.003, 10.519], [-3.864, -0.002, 10.724], [-1.893, 1.136, 11.415], [-3.866, 4.382, 11.414], [-0.068, 4.466, 11.416], [-1.925, 3.327, 12.857], [-5.774, 3.327, 12.858], [-3.849, -2.214, 13.788], [-1.934, 1.102, 13.788], [-5.766, 1.103, 13.789], [-3.851, 2.239, 14.478], [-0.023, 2.206, 14.48], [-1.908, 5.536, 14.481], [-3.851, -0.003, 15.21], [-1.928, 3.327, 15.338], [-5.774, 3.328, 15.338], [-3.851, -2.201, 16.123], [-1.947, 1.095, 16.122], [-5.755, 1.095, 16.123], [-3.851, 2.22, 16.96], [-5.777, -1.116, 16.961], [-1.925, 5.546, 16.96], [-3.851, -0.004, 17.775], [-1.928, 3.327, 17.786], [-5.774, 3.327, 17.786], [-1.932, 1.104, 18.613], [-5.77, 1.103, 18.613], [-3.851, 4.442, 18.613], [-5.777, -1.116, 19.438], [-3.851, 2.219, 19.435], [-1.926, 5.546, 19.435], [-3.852, -0.005, 20.26], [-1.928, 3.326, 20.266], [-5.774, 3.327, 20.266], [-1.928, 1.106, 21.083], [-5.774, 1.104, 21.084], [-3.852, 4.438, 21.084], [-5.775, -1.116, 21.924], [-3.852, 2.216, 21.908], [-1.928, 5.546, 21.908], [-3.85, -0.004, 22.738], [-1.931, 3.327, 22.739], [-5.775, 3.323, 22.739]]}, "structure_relaxed_in_r2scan": {"lattice_angstrom": [[0.0, 6.662, 0.0], [-5.77, -3.331, 0.0], [1.888, 1.121, 36.739]], "species": ["Al", "Al", "Al", "Co", "Co", "Co", "Al", "Al", "Al", "Co", "Co", "Co", "Si", "Si", "Co", "Si", "Si", "Si", "Si", "Si", "Si", "Si", "Si", "Si", "Si", "Si", "Si", "Si", "Si", "Si", "Si", "Si", "Si", "Si", "Si", "Si", "Si", "Si", "Si", "Si", "Si", "Si", "Si", "Si", "Si", "Si", "Si", "Si", "Si", "Si", "Si", "Si", "Si", "Si", "Si", "Si", "Si", "Co", "Co", "Si", "Si", "Si", "Co", "Co", "Co", "Al", "Al", "Al", "Co", "Co", "Co", "Al", "Al", "Al", "Co", "Co", "Co", "Al", "Al", "Al", "Co", "Co", "Co", "Al", "Al", "Al", "Co", "Co", "Co", "Al", "Al", "Al", "Co", "Co", "Co"], "cartesian_positions_angstrom": [[-1.909, 3.331, -13.132], [-3.837, -0.008, -13.132], [-5.749, 3.323, -13.138], [-3.835, 4.437, -12.319], [-5.758, 1.108, -12.319], [-1.908, 1.104, -12.338], [-1.918, -1.005, -11.37], [-3.741, 2.163, -11.376], [-0.086, 2.168, -11.37], [-3.952, -0.069, -10.66], [-5.658, 3.269, -10.672], [-1.915, 3.462, -10.66], [-3.838, 4.432, -10.023], [-5.755, 1.111, -10.023], [-1.903, 1.101, -9.59], [-3.859, 0.018, -8.426], [-0.026, 6.684, -8.446], [-1.939, 3.345, -8.425], [-0.019, 4.46, -7.45], [-3.866, 4.461, -7.451], [-1.958, 1.141, -7.435], [-1.923, 1.11, -5.104], [-3.846, -2.221, -5.104], [0.0, 4.442, -5.104], [0.0, 2.221, -4.318], [-1.923, -1.11, -4.318], [-3.846, 2.221, -4.318], [0.0, 2.221, -1.963], [-1.923, -1.11, -1.963], [-3.846, 2.221, -1.963], [-3.846, 0.0, -1.178], [0.0, 6.662, -1.178], [-1.923, 3.331, -1.178], [-3.846, 0.0, 1.178], [0.0, 6.662, 1.178], [-1.923, 3.331, 1.178], [-1.923, 1.11, 1.963], [-3.846, -2.221, 1.963], [0.0, 4.442, 1.963], [-1.923, 1.11, 4.318], [-3.846, -2.221, 4.318], [0.0, 4.442, 4.318], [0.0, 2.221, 5.104], [-1.923, -1.11, 5.104], [-3.846, 2.221, 5.104], [-1.947, -1.1, 7.462], [-5.75, -1.101, 7.462], [-3.848, 2.195, 7.462], [-1.92, 3.327, 8.194], [-5.768, 3.325, 8.194], [-3.845, -0.004, 8.33], [-1.918, 3.326, 10.52], [-0.0, -0.013, 10.52], [-3.848, -0.006, 10.717], [-1.869, 1.128, 11.387], [-3.841, 4.374, 11.386], [-0.04, 4.457, 11.391], [-1.917, 3.322, 12.849], [-5.764, 3.321, 12.849], [-3.847, -2.228, 13.772], [-1.922, 1.105, 13.772], [-5.773, 1.106, 13.779], [-3.842, 2.236, 14.475], [-0.016, 2.201, 14.475], [-1.906, 5.536, 14.468], [-3.848, -0.005, 15.193], [-1.923, 3.326, 15.322], [-5.77, 3.324, 15.322], [-3.85, -2.199, 16.108], [-1.948, 1.093, 16.108], [-5.755, 1.096, 16.113], [-3.852, 2.223, 16.955], [-5.78, -1.116, 16.956], [-1.924, 5.546, 16.954], [-3.854, -0.002, 17.77], [-1.931, 3.33, 17.784], [-5.778, 3.33, 17.784], [-1.937, 1.108, 18.619], [-5.776, 1.107, 18.619], [-3.856, 4.446, 18.619], [-5.784, -1.111, 19.446], [-3.858, 2.224, 19.443], [-1.932, 5.551, 19.445], [-3.86, 0.002, 20.278], [-1.937, 3.332, 20.284], [-5.783, 3.333, 20.285], [-1.939, 1.112, 21.104], [-5.784, 1.113, 21.103], [-3.862, 4.446, 21.103], [-5.788, -1.107, 21.95], [-3.863, 2.224, 21.941], [-1.94, 5.555, 21.942], [-3.865, 0.005, 22.768], [-1.943, 3.336, 22.768], [-5.788, 3.335, 22.769]]}}], "notes_on_the_results": {"notes": ["at electron barriers under 0.11 eV the Fermi level is inside r²SCAN's own conduction band, whose electrons may hold the barrier up", "the search could add or remove atoms at the chemical potentials given, as if from a reservoir, and the interface energy includes what that gained; had the two crystals been their only source, with pure elements left over, the same cells would give 1.38 J/m², or less if those elements reacted in turn"]}, "run_times": ["structure search with the learned potential PET-MAD, 7 runs (93 to 207 atoms): 580 to 1,263 s each on 16 vCPUs (AMD EPYC).", "r²SCAN relaxation in our DFT code, 4 runs (93 to 207 atoms): 61 to 395 s each on 16 vCPUs (AMD EPYC, Intel Xeon).", "r²SCAN single point in our DFT code (184 atoms): 1,427 s on 16 vCPUs (AMD EPYC).", "r²SCAN single point in our DFT code, 3 runs (93 to 207 atoms): 88 to 236 s each on 16 vCPUs (AMD EPYC, Intel Xeon)."]}